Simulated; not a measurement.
{"formula": "LaVN3", "space_group": "P1", "property": "band gap under pressure", "method": {"name": "r²SCAN, from cells of slightly less and more volume with the shape and atoms relaxed, at 0 K", "program": "dft", "known_error": "In our tests of r²SCAN on nine mostly stiff crystals without moments, the gap's dE/d ln V was on average 1.0 eV from the measured one and its dE/dP 7 meV per GPa, though a soft crystal's error per GPa can be many times that."}, "notes": ["The remaining notes are on the crystal's structure and ground state.", "The gap in r²SCAN is typically 20 to 30% too narrow, by our tests."], "caution": "Some of these results are doubtful; see the notes after them.", "values": {"gap_slope_with_pressure_meV_per_GPa": 1.3, "gap_slope_with_log_volume_eV": -0.14, "least_direct_gap_slope_with_log_volume_eV": -0.62, "hydrostatic_bulk_modulus_GPa": 107}, "structure": {"cell": {"a": 3.886, "b": 5.56, "c": 7.179, "alpha": 69.41, "beta": 84.16, "gamma": 89.3}, "sites": [["La", "1a", 0, 0, 0], ["La", "1a", 0.3984, 0.6735, 0.5982], ["V", "1a", 0.5015, 0.4671, 0.0692], ["V", "1a", 0.8787, 0.1902, 0.4084], ["N", "1a", 0.1456, 0.2172, 0.6044], ["N", "1a", 0.4471, 0.2218, 0.495], ["N", "1a", 0.5132, 0.7759, 0.9066], ["N", "1a", 0.5174, 0.3007, 0.9111], ["N", "1a", 0.9206, 0.8749, 0.3935], ["N", "1a", 0.9738, 0.4281, 0.1539]], "relaxed_in": "r²SCAN", "starting_structure": "a calculated one from the Alexandria database"}, "ground_state": {"method": "r²SCAN", "program": "dft", "energy_above_hull_meV_per_atom": 80, "band_gap_eV": 1.47, "magnetic_order": "none"}, "notes_on_the_results": {"notes": ["With 2% less and more volume (steps of 0.02 in ln V), and the shape and atoms relaxed, the pressure changes by +2.27 and −2.01 GPa, which is a bulk modulus of 107 GPa. Each 1% of volume changes a by 0.19%, b by 0.41% and c by 0.36%, and the angles too.", "The r²SCAN gap changes by +2 meV when squeezed and by −4 meV when stretched, so dE/d ln V is −0.14 eV and dE/dP is 1.3 meV per GPa.", "The least direct gap changes by +11 meV when squeezed and by −14 meV when stretched, so its dE/d ln V is −0.62 eV and its dE/dP is 5.8 meV per GPa.", "A slope of under 1 eV in the volume is within the method's error, so even its sign is unsure.", "The remaining notes are on the crystal's structure and ground state.", "Another structure of this formula, one from the Materials Project in space group P1 too but with its atoms arranged differently, lies 28 meV per atom below the crystal."]}, "run_times": {"this_property": ["r²SCAN relaxation in a fixed cell, 9 runs (10 atoms, 300 k-points): from 23 s (4 steps) to 82 s (7 steps) on 16 vCPUs, summing to 8.0 min.", "r²SCAN single point with band energies, 3 runs (10 atoms, 60 k-points): from 33 s to 34 s (both of those: bands at 108 k-points) on 4 vCPUs (Intel Xeon), summing to 1.7 min.", "Together these used 2.3 vCPU-hours."]}}